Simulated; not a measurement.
{"formula": "BaY2CuO5", "space_group": "Pnma", "property": "relaxed structure and ground state", "method": {"name": "B3LYP", "program": "dft", "in_general": "The crystal is relaxed with density functional theory in a plane-wave PAW code, using B3LYP, a hybrid functional that was fitted to molecules, with a fifth of exact exchange, with spin. DFT starts from a learned potential's guess (PET-MAD or PET-OMat) where that lies near the starting structure, and from the starting structure too where the guess goes far. A few collinear magnetic orders are tried wherever a moment survives, and the relaxation keeps the starting symmetry unless such an order lowers it. All this is at 0 K, for perfectly ordered crystals, without zero-point energy, spin–orbit coupling, a Hubbard U or long-range dispersion forces. Here r²SCAN relaxes each crystal first and searches its magnetic orders. B3LYP then relaxes it again on a coarser k-mesh, and its energy is corrected to the usual mesh by the change that r²SCAN shows between the two. In HSE06, where we tested it, that leaves an error of about 2 meV per atom in an insulator, and up to 20 in a metal. Where both functionals give a crystal no moments and a gap of over 0.15 eV, and r²SCAN shows that the coarser mesh displaces its structure, that is corrected in the same way."}, "values": {"volume_Å3_per_atom": 14.12, "density_g_per_cm3": 5.99, "formation_energy_eV_per_atom": -2.984, "band_gap_eV": 3.66, "least_direct_gap_eV": 3.69, "magnetic_order": "antiferromagnetic", "net_spin_moment_μB_per_formula_unit": 0.0, "largest_atomic_spin_moment_μB": 0.67}, "structure": {"cell": {"a": 12.255, "b": 5.705, "c": 7.272}, "sites": [["Ba", "4c", 0.0954, 0.25, 0.0679], ["Y", "4c", 0.2134, 0.25, 0.6127], ["Y", "4c", 0.4269, 0.25, 0.8945], ["Cu", "4c", 0.3394, 0.25, 0.2808], ["O", "4c", 0.4015, 0.25, 0.5838], ["O", "8d", 0.0696, 0.5068, 0.6594], ["O", "8d", 0.2288, 0.0048, 0.3538]], "relaxed_in": "B3LYP", "starting_structure": "a measured one from the Crystallography Open Database", "before_relaxation": {"space_group": "Pnma", "cell": {"a": 12.179, "b": 5.659, "c": 7.132}, "sites": [["Ba", "4c", 0.0952, 0.25, 0.0698], ["Y", "4c", 0.2118, 0.25, 0.6163], ["Y", "4c", 0.4261, 0.25, 0.8958], ["Cu", "4c", 0.3406, 0.25, 0.2873], ["O", "4c", 0.3996, 0.25, 0.5801], ["O", "8d", 0.0675, 0.5072, 0.6655], ["O", "8d", 0.2276, 0.0044, 0.3562]]}}, "measured": ["Measured at 293 K: a = 12.179 Å, b = 5.659 Å and c = 7.132 Å (Hsu et al., Acta Crystallographica B, 1996; COD 2101545). The relaxed volume is 3.4% larger. In the measured cell, the relaxed fractional coordinates put every atom within 0.06 Å of its measured place."], "notes_on_the_results": {"notes": ["Relaxed BaY₂CuO₅: space group Pnma, 36 atoms in the primitive cell, 14.12 Å³ per atom, 5.99 g/cm³", "Neighbours: Ba has 11 O at 2.62 to 3.33 Å and 2 Cu at 3.33 and 3.37 Å. Y1 has 7 O at 2.31 to 2.38 Å. Y2 has 7 O at 2.28 to 2.42 Å and 1 Cu at 3.01 Å. Cu has 5 O (2 at 1.99, 2 at 2.02 and 1 at 2.33 Å) and 2 Y at 2.87 and 3.01 Å [CuO₅ square pyramid]. O1 has 2 Y at 2.28 and 2.31 Å, 1 Cu at 2.33 Å and 3 Ba (1 at 2.62 and 2 at 2.85 Å). O2 and O3 have 1 Cu at 1.99 to 2.02 Å, 3 Y at 2.31 to 2.42 Å and 2 Ba at 2.99 to 3.33 Å. The shortest Y–Y distance is 3.32 Å, Ba–Y 3.61 Å and Ba–Ba 3.82 Å.", "Formation energy: −2.984 eV per atom, from bcc Ba (space group Im-3m), hcp Y (space group P6_3/mmc, antiferromagnetic in the lowest state that our search found in B3LYP, unlike the real metal), fcc Cu (space group Fm-3m) and O₂ molecules.", "Magnetism: antiferromagnetic, with no net moment. Spins are opposed in half of the Cu–Cu pairs at 5.11 Å and in all at 5.70 Å. The spins form alternating (011) layers, 4.5 Å apart. The moments within atomic spheres, whose radii are about 0.4 of each atom's shortest bond and so grow with it, are Cu ±0.67, O2 ±0.08, O3 ±0.08 μB. r²SCAN searched the magnetic orders from 14 collinear starts, and its best with opposed spins was then relaxed in B3LYP, as were parallel spins. In B3LYP it lies 7.4 meV per Cu below them. The hybrid's coarser k-mesh shifts r²SCAN's own difference between the two by 6 meV per Cu, and may shift the hybrid's by much of that. So that difference isn't given as the energy between orders. In r²SCAN itself, the best order with opposed spins lies 8.9 meV per Cu below parallel spins.", "r²SCAN had relaxed the crystal to 13.68 Å³ per atom.", "Band gap (B3LYP): 3.66 eV, indirect. The least direct gap is 3.69 eV. That is in the zone of the magnetic cell, which is twice as large as the crystal's primitive cell and folds its bands. On this structure r²SCAN's gap is 1.59 eV, and direct."]}, "run_times": {"this_calculation": ["The learned potential PET-MAD, first guess at the structure, which DFT may not use (36 atoms): 17 s on 4 vCPUs (AMD EPYC).", "r²SCAN single point, 18 runs (spin-polarised): from 12 s (36 atoms, 24 k-points, light settings) to 2.0 min (72 atoms, 48 k-points) on 16 vCPUs, summing to 9.1 min.", "r²SCAN single point, 7 runs (36 atoms): from 20 s (18 k-points, light settings) to 54 s (18 k-points, spin-polarised, light settings) on 4 vCPUs (Intel Xeon), summing to 4.2 min.", "r²SCAN relaxation (36 atoms, 40 k-points, spin-polarised, 6 steps): 25 s on 16 vCPUs (AMD EPYC).", "B3LYP single point (72 atoms, 3 k-points, spin-polarised): 31 s on 32 vCPUs (AMD EPYC).", "B3LYP single point (36 atoms, 6 k-points, spin-polarised): 3.1 min on 16 vCPUs (Intel Xeon).", "PBEsol+U single point, 4 runs (spin-polarised): from 17 s (36 atoms, 6 k-points) to 45 s (72 atoms, 4 k-points) on 4 vCPUs (Intel Xeon), summing to 1.9 min.", "PBEsol+U search for the lowest filling of the orbitals, 2 runs (spin-polarised, light settings): 22 s (36 atoms, 6 k-points) and 69 s (72 atoms, 4 k-points) on 4 vCPUs (Intel Xeon).", "B3LYP single point (72 atoms, 3 k-points, spin-polarised): 5.9 min on 32 vCPUs (Intel Xeon).", "B3LYP single point (36 atoms, 6 k-points, spin-polarised): 3.6 min on 16 vCPUs (Intel Xeon).", "B3LYP relaxation (72 atoms, 3 k-points, spin-polarised, 6 steps): 2.8 min on 32 vCPUs (Intel Xeon).", "B3LYP relaxation (36 atoms, 6 k-points, spin-polarised, 6 steps): 2.1 min on 16 vCPUs (AMD EPYC).", "r²SCAN single point with band energies, 3 runs (72 atoms, 48 k-points, spin-polarised): from 91 s (bands at 34 k-points) to 8.1 min (bands at 47 k-points) on 16 vCPUs, summing to 13 min.", "B3LYP single point with band energies (72 atoms, 4 k-points, bands at 2 k-points, spin-polarised): 86 s on 32 vCPUs (AMD EPYC).", "Together these used 15 vCPU-hours."]}}